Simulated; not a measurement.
{"formula": "RbMgCl3", "space_group": "P6_3/mmc", "property": "spin–orbit splittings at the band edges", "method": {"name": "r²SCAN with spin–orbit coupling", "program": "dft", "known_error": "In our tests on 11 semiconductors with no atom heavier than tellurium, r²SCAN's split-off energies were typically 5% under the measured ones (in Carrier and Wei, arXiv:cond-mat/0403409), while its gaps are usually too narrow, and its spin splittings have had only one test against measurement (Sakano et al., arXiv:1205.3005)."}, "notes": ["The bands, and so the gap, were made self-consistent with spin–orbit coupling, with no atom moved.", "The crystal has an inversion, which with time reversal keeps every level twofold, so no band's spins are split.", "The remaining notes are on the crystal's structure and ground state.", "The gap of a halide in r²SCAN+rVV10 is typically 25 to 35% too narrow, by our tests."], "structure": {"cell": {"a": 7.041, "c": 17.482}, "sites": [["Rb", "2b", 0, 0, 0.25], ["Rb", "4f", "1/3", "2/3", 0.0872], ["Mg", "2a", 0, 0, 0], ["Mg", "4f", "1/3", "2/3", 0.6608], ["Cl", "6h", 0.5063, 0.0126, 0.25], ["Cl", "12k", 0.166, 0.332, 0.5819]], "relaxed_in": "r²SCAN+rVV10", "starting_structure": "a measured one from the Crystallography Open Database"}, "values": {"r²SCAN_gap_without_the_coupling_eV": 5.77, "r²SCAN_gap_with_the_coupling_eV": 5.76, "valence_top_at": "Γ", "conduction_bottom_at": "Γ", "valence_spin_splitting_meV": 0, "valence_spin_splitting_coefficient_α_eV_Å": 0, "conduction_spin_splitting_meV": 0, "conduction_spin_splitting_coefficient_α_eV_Å": 0}, "ground_state": {"method": "r²SCAN+rVV10", "program": "dft", "energy_above_hull_meV_per_atom": 0, "magnetic_order": "none"}, "notes_on_the_results": {"notes": ["Without the coupling, neither edge is a threefold level that lies clear of the other bands, so no split-off energy is given."]}, "run_times": {"this_property": ["r²SCAN single point (30 atoms, 32 k-points): 13 s on 4 vCPUs (AMD EPYC).", "r²SCAN single point (30 atoms, 81 k-points): 9 s on 16 vCPUs (AMD EPYC).", "r²SCAN single point with band energies (30 atoms, 32 k-points, bands at 26 k-points): 15 s on 16 vCPUs (AMD EPYC).", "r²SCAN single point with band energies (30 atoms, 32 k-points, bands at 3 k-points): 14 s on 4 vCPUs (AMD EPYC).", "r²SCAN+SOC single point with band energies (30 atoms, 32 k-points, with a search for the band edges over many further k-points): 29 s on 16 vCPUs (AMD EPYC).", "Together these used 16 vCPU-minutes."]}}